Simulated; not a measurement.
{"formula": "ZnTiTeO6", "space_group": "P-31c", "property": "Bader charges", "method": {"name": "r²SCAN, with Bader's analysis of the density", "program": "our DFT code", "known_error": "In our tests on over 100 crystals, our DFT code's and VASP's mean charges of an element differed by 0.01 e in the median, and by about 0.3 e at most, in perchlorates, where our DFT code's match a calculation with all the electrons."}, "notes": ["A Bader charge is not an oxidation state: in a salt it's usually smaller, and in an alloy it also counts how the atoms share the space.", "Our own script averages the atoms' charges, and gives any maximum of the density on a bond between two like atoms of a non-metal or metalloid to those atoms.", "The values leave out spin–orbit coupling.", "The remaining notes are on the crystal's structure and ground state.", "The gap in r²SCAN is typically 20 to 30% too narrow, by our tests."], "structure": {"cell": {"a": 5.08, "c": 8.959}, "sites": [["Zn", "2b", 0, 0, 0], ["Ti", "2c", "1/3", "2/3", 0.25], ["Te", "2d", "2/3", "1/3", 0.25], ["O", "12i", 0.0056, 0.3578, 0.6334]], "relaxed_in": "r²SCAN", "starting_structure": "a calculated one from the Alexandria database"}, "values": {"mean_charges_e": {"Zn": 1.46, "Ti": 2.35, "Te": 3.44, "O": -1.21}, "mean_basin_volumes_Å3": {"Zn": 9.4, "Ti": 6.8, "Te": 8.4, "O": 12.6}}, "ground_state": {"method": "r²SCAN", "program": "our DFT code", "energy_above_hull_meV_per_atom": 44, "magnetic_order": "none"}, "run_times": {"this_property": ["Our DFT code, r²SCAN single point with Bader charges (18 atoms, 320 k-points): 19 s on 4 vCPUs (AMD EPYC)."]}}